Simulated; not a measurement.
{"formula": "CrNi6Pd", "space_group": "P4/mmm", "property": "magnetic moments under pressure", "method": {"name": "r²SCAN, from cells of slightly less and more volume with the shape and atoms relaxed, at 0 K", "program": "dft", "known_error": "In our tests of r²SCAN on three strongly magnetic metals, the net moment's fall with pressure was within 12% of the measured one in two of them, but three times too small in YFe₂, and in 29 crystals whose d ln m/d ln V was 1 or more, another meta-GGA found no magnetic order in half, and typically differed by a factor of two in the rest."}, "notes": ["The remaining notes are on the crystal's structure and ground state.", "r²SCAN puts the magnetic metals Cr, Fe and Co too low in energy beside many of their compounds, so one that has been made can seem unstable, most of all where that element is among its competing phases.", "r²SCAN can give a metal moments that are too large, or that the real one lacks, and can choose the wrong order."], "caution": "The crystal's structure or ground state is in some doubt; see the notes after the results.", "values": {"log_moment_slope_with_log_volume": 2.27, "hydrostatic_bulk_modulus_GPa": 184}, "structure": {"cell": {"a": 3.569, "c": 7.161}, "sites": [["Cr", "1a", 0, 0, 0], ["Ni", "1c", 0.5, 0.5, 0], ["Ni", "1d", 0.5, 0.5, 0.5], ["Ni", "4i", 0, 0.5, 0.2434], ["Pd", "1b", 0, 0, 0.5]], "relaxed_in": "r²SCAN", "starting_structure": "a calculated one from the Alexandria database"}, "ground_state": {"method": "r²SCAN", "program": "dft", "energy_above_hull_meV_per_atom": 84, "magnetic_order": "ferrimagnetic"}, "notes_on_the_results": {"notes": ["With 2% less and more volume (steps of 0.02 in ln V), and the shape and atoms relaxed, in the same magnetic order, the pressure changes by +3.90 and −3.47 GPa, which is a bulk modulus of 184 GPa. Each 1% of volume changes a by 0.32% and c by 0.35%.", "The integral of the spin density's size, which is 0.89 μB per atom, changes by −4.42% when squeezed and by +4.68% when stretched, so d ln m/d ln V is 2.27. The net moment changes by −0.162 and +0.182 μB per formula unit.", "The remaining notes are on the crystal's structure and ground state.", "In its magnetic order, a distortion shifts atoms by up to 0.03 Å, which is averaged out in the structure that is given."]}, "run_times": {"this_property": ["r²SCAN relaxation in a fixed cell, 7 runs (16 atoms, 512 k-points, spin-polarised): from 25 s to 87 s (both of those: 2 steps) on 16 vCPUs, summing to 5.8 min."]}}